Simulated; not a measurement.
{"formula": "Cu3ZnF8", "space_group": "P1", "property": "relaxed structure and formation energy", "method": {"name": "r²SCAN", "program": "dft", "known_error": "On oxides and halides in our tests, it missed measured formation enthalpies by 0.07 eV per atom and volumes by 1% on average. Its competing phases and elements may have used any of our builds. Put on one zero, their energies agreed within 0.13 meV per atom in nine of ten, but about one magnetic run in fifty ended in another state."}, "notes": ["DFT took every step of the relaxation. No distortion of lower symmetry was looked for, except any that an order of spins or orbitals brings, so the crystal may be unstable against one.", "The hull is built from a list of measured and predicted phases of these elements, in the same method. Most of those were relaxed by a learned potential and then loosely by DFT, which in a few left the potential's cell as it was.", "In our tests the cohesive energies of 22 transition metals missed by 0.4 eV per atom on average, and a compound carries its elements' errors in proportion.", "A label such as Cu1 counts that element's sites, in the structure's order.", "The formation energy is relative to fcc Cu, hcp Zn and F₂ molecules.", "Our list of phases has no other structure of this formula, so none was compared.", "Its gap is called direct or indirect in the zone of the magnetic cell, which is twice as large as the crystal's primitive cell and folds its bands.", "r²SCAN can choose the wrong magnetic order, or give one to a crystal that really has none."], "caution": "Some of these results are doubtful; see the notes after them.", "structure": {"cell": {"a": 3.732, "b": 6.616, "c": 6.804, "alpha": 62.28, "beta": 87.82, "gamma": 82.54}, "sites": [["Cu", "1a", 0, 0, 0], ["Cu", "1a", 0.0164, 0.7887, 0.5799], ["Cu", "1a", 0.4589, 0.4767, 0.9882], ["Zn", "1a", 0.4779, 0.2714, 0.5671], ["F", "1a", 0.0653, 0.7343, 0.8769], ["F", "1a", 0.4164, 0.5259, 0.6814], ["F", "1a", 0.4688, 0.4789, 0.2594], ["F", "1a", 0.4973, 0.0246, 0.9587], ["F", "1a", 0.5651, 0.9803, 0.5359], ["F", "1a", 0.9165, 0.3044, 0.0418], ["F", "1a", 0.985, 0.2134, 0.6693], ["F", "1a", 0.9973, 0.7994, 0.3069]], "relaxed_in": "r²SCAN", "before_relaxation": {"source": "a calculated one from the Alexandria database", "space_group": "Cm", "cell": {"a": 13.331, "b": 3.92, "c": 6.674, "beta": 109.06}, "sites": [["Cu", "2a", 0, 0, 0], ["Cu", "2a", 0.0925, 0, 0.5859], ["Cu", "2a", 0.2983, 0, 0.0083], ["Zn", "2a", 0.3912, 0, 0.5909], ["F", "2a", 0.0815, 0, 0.2999], ["F", "2a", 0.1272, 0, 0.8965], ["F", "2a", 0.2677, 0, 0.7051], ["F", "2a", 0.3088, 0, 0.2936], ["F", "2a", 0.4781, 0, 0.9591], ["F", "2a", 0.5454, 0, 0.5731], ["F", "2a", 0.8495, 0, 0.028], ["F", "2a", 0.9202, 0, 0.6607]]}}, "values": {"formation_energy_eV_per_atom": -1.947, "energy_above_hull_meV_per_atom": 76, "cohesive_energy_eV_per_atom": 3.63, "band_gap_eV": 1.08, "gap_is_direct": false, "least_direct_gap_eV": 1.1, "density_g_per_cm3": 4.6, "volume_Å3_per_atom": 12.28, "magnetic_order": "antiferromagnetic", "kind_of_order_is_decided_in_this_method": true, "net_moment_μB_per_formula_unit": 0.0, "dimensions_of_bonding": 3, "is_polar": true, "nearest_neighbours_Å": {"Cu–F": 1.83, "Zn–F": 1.89}, "neighbours": {"Cu1": "6 F at 1.88 to 2.26 Å [CuF₆ octahedron, uneven bonds, angles 81 to 101°]", "Cu2 and Cu3": "5 F (4 at 1.83 to 2.00 and 1 at 2.38 to 2.48 Å) [more F from 2.88 Å]", "Zn": "6 F at 1.89 to 2.39 Å [ZnF₆ octahedron, uneven bonds, angles 71 to 110°]", "F1": "3 Cu (1 at 1.89, 1 at 1.97 and 1 at 2.26 Å, the nearest two 101° apart)", "F2": "2 Cu at 1.97 and 2.00 Å and 1 Zn at 2.14 Å", "F3": "1 Cu at 1.85 Å and 1 Zn at 1.89 Å (Cu–F–Zn 140°)", "F4": "2 Cu at 1.88 Å (165° apart) and 1 Zn at 2.39 Å", "F5": "2 Cu at 1.91 and 2.48 Å and 1 Zn at 2.02 Å", "F6": "3 Cu (1 at 1.87, 1 at 2.14 and 1 at 2.38 Å)", "F7": "2 Zn at 1.96 and 1.97 Å and 1 Cu at 2.02 Å", "F8": "2 Cu at 1.83 and 1.88 Å (143° apart)"}, "shortest_distances_of_other_pairs_Å": {"Cu–Cu": 2.97, "Cu–Zn": 3.21, "Zn–Zn": 3.73}, "lowest_mixture_of_other_formulas": [{"formula": "CuF2", "space_group": "P2_1/c", "share_of_atoms": 0.75, "formation_energy_eV_per_atom": -1.833, "structure_is_from": "the Materials Project"}, {"formula": "ZnF2", "space_group": "P4_2/mnm", "share_of_atoms": 0.25, "formation_energy_eV_per_atom": -2.591, "structure_is_from": "the Materials Project"}], "energy_above_that_mixture_meV_per_atom": 76}, "notes_on_the_results": {"notes": ["The crystal's relaxation began in space group Cm with 12 atoms in the primitive cell, and didn't keep that symmetry.", "Through its 6 F, Cu1 shares edges with 2 Zn, and corners with 7 Cu (Cu–F–Cu 112 to 165°). Through its 5 F, Cu2 shares an edge with 1 Cu, and corners with 4 Cu (Cu–F–Cu 116 to 143°) and 3 Zn. Through its 5 F, Cu3 shares an edge with 1 Cu, and corners with 5 Cu (Cu–F–Cu 112 to 122°) and 2 Zn. Through its 6 F, Zn shares edges with 2 Cu, and corners with 5 Cu and 2 Zn (Zn–F–Zn 143°).", "Started from a learned potential's guess instead, DFT relaxes the crystal into another form, which isn't clearly lower.", "Without a U, the gap in r²SCAN of a compound with moments on an open d shell can be several times too narrow."]}, "run_times": {"relaxation_and_ground_state": ["The learned potential PET-MAD, first guess at the structure, which DFT may not use (12 atoms): 14 s on 4 vCPUs (AMD EPYC).", "r²SCAN single point, 14 runs (12 atoms): from 13 s (135 k-points, spin-polarised, light settings) to 27 s (72 k-points, spin-polarised) on 4 vCPUs (AMD EPYC), summing to 4.6 min.", "r²SCAN single point, 75 runs (spin-polarised): from 10 s (24 atoms, 64 k-points, light settings) to 59 s (24 atoms, 192 k-points) on 16 vCPUs (AMD EPYC), summing to 23 min.", "r²SCAN relaxation, 14 runs (spin-polarised): from 16 s (12 atoms, 135 k-points, 2 steps) to 2.5 min (24 atoms, 80 k-points, 11 steps) on 16 vCPUs (AMD EPYC), summing to 14 min.", "r²SCAN single point with band energies, 3 runs (24 atoms, 150 k-points, spin-polarised): from 45 s (bands at 15 k-points) to 89 s (bands at 155 k-points) on 16 vCPUs (AMD EPYC), summing to 3.2 min.", "Together these used 11 vCPU-hours."]}}